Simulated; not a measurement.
{"formula": "Na2PbCuF6", "space_group": "P2_1/c", "property": "Bader charges", "method": {"name": "r²SCAN+U (U = 3 eV on Cu), with Bader's analysis of the density", "program": "our DFT code", "known_error": "In our tests on over 100 crystals, our DFT code's and VASP's mean charges of an element differed by 0.01 e in the median, and by about 0.3 e at most, in perchlorates, where our DFT code's match a calculation with all the electrons."}, "notes": ["A Bader charge is not an oxidation state: in a salt it's usually smaller, and in an alloy it also counts how the atoms share the space.", "Our own script averages the atoms' charges, and gives any maximum of the density on a bond between two like atoms of a non-metal or metalloid to those atoms.", "The values leave out spin–orbit coupling.", "The remaining notes are on the crystal's structure and ground state.", "In our tests on five chlorides and bromides, the gap in r²SCAN with a U was up to 1.5 eV too narrow. We have tested no fluoride, whose gap may be several eV too narrow.", "r²SCAN+U can choose the wrong magnetic order, or give one to a crystal that really has none.", "Where Cu is beyond divalent, the gap and the moments can be false: r²SCAN with a U gave both to LaCuO₃, whose films are paramagnetic metals (Wang et al., arXiv:2504.07369, 2025)."], "structure": {"cell": {"a": 5.669, "b": 5.755, "c": 9.795, "beta": 119.08}, "sites": [["Na", "4e", 0.2907, 0.0604, 0.7627], ["Pb", "2a", 0, 0, 0], ["Cu", "2d", 0.5, 0, 0.5], ["F", "4e", 0.1026, 0.0916, 0.2654], ["F", "4e", 0.3236, 0.6804, 0.0879], ["F", "4e", 0.4183, 0.2213, 0.0787]], "relaxed_in": "r²SCAN+U (U = 3 eV on Cu)", "starting_structure": "a calculated one from the Alexandria database"}, "values": {"mean_charges_e": {"Na": 0.9, "Pb": 1.59, "Cu": 1.42, "F": -0.8}, "mean_basin_volumes_Å3": {"Na": 8.4, "Pb": 21.6, "Cu": 9.4, "F": 15.3}}, "ground_state": {"method": "r²SCAN+U", "program": "our DFT code", "energy_above_hull_meV_per_atom": 65, "magnetic_order": "antiferromagnetic"}, "run_times": {"this_property": ["Our DFT code, r²SCAN+U single point with Bader charges (40 atoms, 80 k-points, spin-polarised): 34 s on 16 vCPUs (AMD EPYC)."]}}